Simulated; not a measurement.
{"fragment": "Hf(cyclo[CCHCHCHCH])", "formula": "HfC5H4", "face": "HfSi(210)", "about": "Part of a network of reactions for the thermal atomic layer deposition of HfSi on itself. The slab was cut from the crystal at rev-vdW-DF2's lattice (a = 6.878, b = 3.778, c = 5.234 Å), and is 6.0 Å thick, with its lowest 42% of atoms held and Si outermost. In rev-vdW-DF2 it had the lowest surface energy of 39 endings of 9 low-index faces that aren't polar, each in its smallest cell, at chemical potentials midway between those of the film's equilibria with its two neighbouring solids. In rev-vdW-DF2's tests of this slab with Cl, CO and an adatom, a finer k-mesh than the energies' moved an energy of adsorption by up to 0.004 eV (0.2%), a wider cell (where the site was the same) by 0.009 eV (0.5%), and more held layers by 0.07 eV (4.1%), where the percentages are of those energies' mean size.", "method": "Plane-wave PAW DFT. rev-vdW-DF2 made the structures and vibrations, from starts that learned potentials proposed, and r²SCAN+rVV10, optB88-vdW and RPBE are single points on those structures. optB88-vdW is close kin to rev-vdW-DF2, so their agreement shows little, and RPBE has no dispersion, so it binds large fragments too weakly. A star marks what is adsorbed. Each fragment is alone in its cell on a clean face, where a film that grows is crowded and rough. Energies are electronic, with no zero-point energy unless they say so. The slab is Hf24Si24, with its lowest 20 atoms held, in a cell of 1.07 nm² by 25 Å, with a dipole correction. Its k-mesh is 2×2 shifted for structures and 3×3 for energies, which are extrapolated from a Gaussian smearing of 0.2 eV. Each energy had a search for lower electronic states. rev-vdW-DF2's also tested for a magnet, and the other methods have spin only where it found one. Free molecules and solids were relaxed in rev-vdW-DF2 too, in cells and meshes of their own, and each method has one cutoff for them and the slab. Atoms count as bonded within 1.22 times the sum of their covalent radii plus 0.1 Å, and hollows of different stacking aren't told apart. Wavenumbers are with the slab held still, so by the reduced mass the stretch of a bond to one of its atoms is too low, by up to about half where that atom is much the lighter.", "search": "The learned potential PET-MAD relaxed 112 starts, which were made by docking it at random sites. It then tried 96 changes to the lowest. Another learned potential relaxed 144 more starts. DFT relaxed 3 of the proposed structures.", "known_errors": ["Against 9 binding energies of H, O and small molecules on Ru, Rh and Ir, derived from measurements, the mean absolute error was 0.33 eV (29% of the mean size) in rev-vdW-DF2, 0.49 (43%) in r²SCAN+rVV10, 0.33 (29%) in optB88-vdW and 0.29 (25%) in RPBE. In rev-vdW-DF2, all of them were too strong. RPBE's error is mostly that of NH₃ and two alkanes, which it binds too weakly or not at all. In rev-vdW-DF2, 7 differences between them of over 0.2 eV (0.61 on average) were 25% off, and 100% had the right sign. So rev-vdW-DF2 missed our pass mark (0.2 eV and 25%, with differences under 50% off and 85% right in sign). Trends between faces are barely tested. No measured case had a halogen, a precursor or a large ligand, or was on Mo or a compound.", "In all 26 whole reactions that were checked against tabulated enthalpies (of metal halides, carbonyls and RuO₄), all four methods put the way from the gaseous precursor to the film too far uphill, by a mean 1.6 to 1.9 eV a molecule (47% to 57% of the mean size). Their spread doesn't show this error, and how it's shared among the steps is unknown.", "A random 75 early fragments were searched again, about three times as hard and from another seed. In rev-vdW-DF2 that found a state over 0.1 eV lower (3% of a mean formation energy) in 6 of them, by at most 0.8 eV. The larger ones among them had had about 50 to 65 starts on PET-MAD, where later ones have 112."], "first_starts_that_became_something_else_on_PET-MAD": {"HfH(cyclo[CCCHCHCH])*": 1}, "formation_energy_eV": {"reaction": "Hf(solid) + 5 CH4(g) → Hf(cyclo[CCHCHCHCH])* + 8 H2(g)", "rev-vdW-DF2": 4.94, "r²SCAN+rVV10": 5.64, "optB88-vdW": 5.03, "RPBE": 6.56, "range": "1.62 eV, 29% of their mean size (0.70 eV without RPBE)", "signs": "agree"}, "in_rev-vdW-DF2": {"bonded": "Hf to 4 Hf and 2 Si; C to 2 Hf and 1 Si; C to 1 Hf (×2)", "bonds_to_the_slab_Å": {"Hf1–Si(s)": [2.53, 2.83], "Hf1–Hf(s)": [3.07, 3.17, 3.21, 3.69], "C2–Si(s)": [1.96], "C2–Hf(s)": [2.57, 2.68], "C3–Hf(s)": [2.74], "C9–Hf(s)": [2.58]}, "own_bonds_Å": {"Hf1–C2": 2.58, "Hf1–C3": 2.45, "C2–C3": 1.46, "Hf1–C5": 2.43, "C3–C5": 1.44, "Hf1–C7": 2.43, "C5–C7": 1.41, "Hf1–C9": 2.45, "C2–C9": 1.47, "C7–C9": 1.44}, "bader_charge_e": -0.49, "bader_charges_e": {"Hf1": 1.11, "C2": -0.91, "C3": -0.28, "C5": -0.16, "C7": -0.16, "C9": -0.31}, "work_function_eV": {"clean": 4.4, "with_it": 3.58}, "d_band_centre_of_the_bonded_atoms_when_clean_eV": 1.42, "largest_move_of_a_slab_atom_Å": 0.44, "wavenumbers_cm-1": "64 90 112 141 201 221 258 282 310 533 545 726 739 761 807 822 844 951 998 1043 1059 1119 1236 1294 1333 1392 2989 3029 3117 3132", "poses_and_their_eV_above_it_on_the_structures_mesh": [["Hf to 4 Hf and 2 Si; C to 2 Hf and 1 Si; C to 1 Hf (×2)", 0.0], ["Hf to 3 Hf and 2 Si; C to 1 Hf", 0.07], ["Hf to 4 Hf and 2 Si; C to 1 Hf", 0.18]], "structure_Å": "Hf1 0.00 0.00 1.36; C2 2.53 -0.51 1.27; C3 2.25 0.77 1.92; H4 2.77 1.71 1.69; C5 1.55 0.53 3.16; H6 1.32 1.29 3.90; C7 1.28 -0.85 3.24; H8 0.77 -1.36 4.06; C9 1.80 -1.50 2.07; H10 1.97 -2.59 2.01; Si(s) -0.32 -0.15 -1.14; Hf(s) 2.04 1.14 -0.78; Hf(s) -1.83 -2.32 -0.84; Hf(s) -0.87 2.53 -0.42; Hf(s) 1.39 -2.08 -0.41; Si(s) -2.50 0.37 0.10; Si(s) 3.93 -1.05 0.02"}, "run_times": ["a search for a fragment's poses with the learned potential PET-MAD (58 atoms): 470 s on 16 vCPUs (AMD EPYC).", "relaxations with a learned potential, and not DFT (58 atoms): 34 s on one shared H100.", "rev-vdW-DF2 relaxation of a slab, 4 runs (48 to 58 atoms): 69 to 231 s each on 16 vCPUs (AMD EPYC, Intel Xeon).", "rev-vdW-DF2 single point on a slab, with a search for lower electronic states, 4 runs (48 to 58 atoms): 46 to 403 s each on 16 vCPUs (AMD EPYC, Intel Xeon).", "r²SCAN+rVV10 single point on a slab, with a search for lower electronic states, 2 runs (48 to 58 atoms): 94 to 221 s each on 16 vCPUs (AMD EPYC, Intel Xeon).", "optB88-vdW single point on a slab, with a search for lower electronic states, 2 runs (48 to 58 atoms): 44 to 55 s each on 16 vCPUs (AMD EPYC, Intel Xeon).", "RPBE single point on a slab, with a search for lower electronic states, 2 runs (48 to 58 atoms): 33 to 41 s each on 16 vCPUs (AMD EPYC).", "rev-vdW-DF2 force constants of an adsorbate by finite differences in the DFT code, 2 runs (58 atoms): 583 to 1,147 s each on 16 vCPUs (AMD EPYC, Intel Xeon)."]}